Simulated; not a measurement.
{"material": "amorphous C₆₃Si₃₂H₅ at 2.462 g/cm³", "nominal_atomic_percent": {"C": 63.0, "H": 5.0, "Si": 32.0}, "how_its_cells_were_made": "Learned potentials (NEPs) cooled 6 melts of about 105 atoms (starting temperature 3600 to 4000 K) at 8.8 to 130 K/ps, at the stated density. Of several coolings of each, the amorphous one of lowest energy was annealed by the learned potential PET-MAD. The amorphous ones were 4 from NEP89 and 1 from the NEP fitted to PBEsol. VASP, in r²SCAN+rVV10 without spin, then relaxed each glass's atoms at 0 K. Springs hindered gas molecules from forming while it was hot. The density is an input. So fast a quench leaves far more dangling bonds than a real film has, and the composition may really crystallise or unmix.", "remarks": ["Some of these results are doubtful; see the notes after them."], "cell": "Number 3 of 5. One cell's values scatter about the glass's.", "atoms_in_the_cell": {"C": 65, "H": 4, "Si": 33}, "structure": {"method": "A learned potential's quench, last relaxed in r²SCAN+rVV10 by our DFT code.", "cubic_cell_side_angstrom": 10.49, "positions_angstrom": {"C": [[1.63, 1.55, 4.08], [0.89, 3.58, 6.52], [2.04, 1.67, 2.7], [6.61, 3.03, 2.09], [8.82, 5.39, 9.46], [10.17, 4.0, 1.26], [3.39, 1.87, 2.39], [7.81, 6.06, 8.78], [2.93, 1.89, 10.44], [8.7, 10.39, 2.64], [2.53, 4.12, 8.04], [6.21, 8.75, 4.85], [0.73, 1.36, 9.5], [7.96, 2.57, 4.94], [0.01, 9.12, 7.58], [3.52, 1.62, 9.16], [3.85, 2.36, 1.06], [8.71, 2.91, 3.51], [7.73, 7.3, 7.85], [1.56, 1.8, 0.2], [5.25, 3.92, 9.93], [3.47, 9.3, 9.07], [8.71, 7.39, 2.36], [8.78, 3.74, 1.0], [4.6, 9.06, 9.83], [0.72, 2.05, 8.27], [2.59, 8.71, 4.01], [6.88, 1.35, 9.74], [0.49, 4.99, 0.79], [8.99, 5.32, 5.9], [1.55, 4.7, 5.94], [10.24, 9.98, 4.53], [6.75, 1.6, 4.9], [7.86, 10.4, 7.13], [5.19, 3.38, 7.04], [2.33, 6.62, 1.21], [1.77, 5.28, 1.42], [6.64, 3.77, 7.49], [10.12, 2.76, 3.45], [2.58, 1.08, 5.08], [0.82, 8.69, 1.63], [9.03, 9.31, 9.97], [6.74, 7.25, 4.74], [6.03, 9.24, 9.48], [7.51, 10.32, 1.9], [1.46, 6.9, 8.84], [6.16, 0.03, 2.38], [4.79, 6.19, 8.24], [8.36, 4.09, 10.12], [3.87, 1.5, 4.78], [0.18, 2.91, 2.1], [5.01, 0.33, 7.08], [2.25, 0.14, 6.23], [1.14, 2.05, 1.61], [1.32, 3.3, 7.84], [2.67, 4.89, 6.76], [4.24, 1.89, 3.49], [8.08, 3.17, 2.18], [8.93, 10.3, 4.06], [0.27, 2.48, 5.92], [1.97, 7.92, 1.03], [0.4, 2.19, 4.47], [3.71, 8.8, 3.42], [0.02, 1.53, 7.0], [3.02, 5.63, 0.41]], "H": [[9.61, 10.43, 2.04], [4.46, 8.48, 0.26], [0.93, 9.73, 1.29], [2.08, 4.7, 2.29]], "Si": [[7.73, 2.8, 8.84], [2.97, 5.81, 9.01], [9.64, 7.98, 0.85], [0.2, 9.98, 9.37], [5.22, 1.79, 5.99], [6.96, 7.0, 2.77], [1.03, 7.6, 7.16], [8.67, 1.65, 6.96], [10.44, 6.22, 9.99], [5.76, 2.37, 0.43], [8.18, 6.97, 5.92], [6.0, 1.66, 3.21], [2.81, 8.81, 5.95], [6.21, 5.06, 8.83], [5.09, 9.06, 6.34], [5.89, 7.8, 8.12], [6.34, 0.22, 8.3], [0.17, 5.91, 5.64], [4.48, 5.2, 6.61], [5.53, 8.97, 3.06], [8.73, 8.92, 8.08], [5.84, 5.55, 4.82], [1.98, 8.52, 9.76], [0.41, 10.33, 6.3], [0.8, 8.86, 3.48], [9.56, 7.38, 3.97], [4.24, 4.36, 0.92], [3.37, 0.31, 7.92], [5.8, 4.78, 2.59], [7.47, 10.13, 0.04], [4.17, 3.17, 8.58], [7.42, 10.29, 5.22], [7.58, 4.19, 5.86]]}}, "density": {"method": "It's an input.", "g_per_cm3": 2.46}, "pressure": {"method": "The static pressure at that density, in r²SCAN+rVV10 by our DFT code.", "known_error": "It was within 1.5 GPa of VASP's in 19 films. It depends on the quench, and isn't a prediction of a deposited film's stress.", "gpa": -2.8}, "thermal_conductivity": {"method": "Calculated by the harmonic theory of Allen and Feldman, in r²SCAN+rVV10 without spin, by our plane-wave PAW DFT code. That relaxed the cell's atoms again at its volume, to 0.003 eV/Å, and found its force constants by perturbation theory, at 500 eV and the k-point (¼, ¼, ¼). They were interpolated to 4×4×4 wavevectors. The long-ranged forces of the Born charges are left out in this cell, where the filled and empty levels at that k-point, which may be a defect's, lie within 0.5 eV, and the levels there are smeared by 0.05 eV. A mode's diffusivity sums its couplings to the others by the heat flux, and we gave that sum's delta function a Gaussian's standard deviation of 1.9 meV, which is four spacings of the lower half of the modes. The modes have Bose–Einstein statistics, and the structure is frozen at every temperature. Anharmonicity, the long free paths of sound waves, any electrons' heat and a film's interfaces are left out.", "known_error": "It failed its check, and can read far too low. For 17 films of silicon nitride, silicon and carbon at room temperature, it gave a median 0.7 of the measured value, and 0.4 to 1.0 for eight in ten. It told them apart no better than one constant does. Hydrogenated silicon came out at a third of the measured value, and a bulk diamond-like carbon at under a tenth. Three carbon films read 0.8 to 1.5 at room temperature, and 0.4 to 0.9 at 100 K.", "cautions": ["Some of these results are doubtful; see the notes after them."], "at_300_k_w_per_m_k": 1.08, "along_x_y_and_z_at_300_k_w_per_m_k": [1.21, 0.844, 1.2], "by_temperature_w_per_m_k": {"100 K": 0.43, "150 K": 0.681, "200 K": 0.863, "250 K": 0.992, "300 K": 1.08, "400 K": 1.2, "500 K": 1.27, "600 K": 1.31}, "notes_on_the_results": {"cautions": ["In this cell, halving or doubling the Gaussian changes the value at 100 K by 18%."]}}, "notes_on_the_results": {"remarks": ["1 of the 6 melts ended with crystallites or stacked layers, and is left out."]}, "run_times": ["r²SCAN+rVV10 relaxation, perturbation theory and Allen–Feldman sums in our DFT code (102 atoms): 394 s on 16 vCPUs (AMD EPYC)."]}